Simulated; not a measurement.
{"formula": "NaZnHP2O7", "space_group": "P-1", "property": "electronic permittivity and Born charges", "method": {"name": "HSE06 perturbation theory, with the ions held, on the structure from r²SCAN", "program": "dft", "known_error": "In our tests of HSE06 on 19 crystals without moments, the electronic permittivity was typically 2% from the measured one, and at worst 35% too low, but no tested crystal was molecular or hydrogen-bonded."}, "notes": ["The indices and the reflectance, at normal incidence, hold well below the gap and above the vibrations, and the polarisability is by Clausius and Mossotti's relation. A single permittivity is a mean over directions, and the single index and the reflectance follow from the mean electronic permittivity. The principal indices are listed lowest first, and the birefringence is their spread.", "Tensors have x along a and y in the plane of a and b, and a Born tensor is that of the atom at its site's listed position, with a row for each direction of the field. An element's sites are numbered in the structure's order.", "The structure's stability wasn't tested in HSE06.", "The remaining notes are on the crystal's structure and ground state.", "The gap in r²SCAN is typically 20 to 30% too narrow, by our tests."], "values": {"electronic_permittivity": 2.59, "refractive_index": 1.61, "principal_refractive_indices": [1.584, 1.603, 1.641], "birefringence": 0.058, "reflectance_below_the_gap": 0.055, "electronic_polarisability_Å3_per_formula_unit": 10.7, "electronic_permittivity_tensor": [[2.64, 0.06, -0.05], [0.06, 2.59, 0], [-0.05, 0, 2.55]], "born_charges_e": [{"site": "Na", "mean": 1.16, "tensor": [[1.16, -0.02, 0.07], [-0.08, 1.14, 0], [0.07, -0.03, 1.17]]}, {"site": "Zn", "mean": 2.45, "tensor": [[2.23, 0.08, -0.11], [0.22, 2.58, -0.03], [-0.1, -0.03, 2.54]]}, {"site": "H", "mean": 0.96, "tensor": [[1.76, 0.86, -0.58], [0.67, 0.74, -0.28], [-0.14, -0.08, 0.38]]}, {"site": "P1", "mean": 3.5, "tensor": [[3.58, -0.13, -0.33], [0.01, 3.72, 0.4], [-0.12, -0.05, 3.2]]}, {"site": "P2", "mean": 3.54, "tensor": [[3.93, 0.08, 0.27], [-0.08, 3.29, -0.02], [-0.31, 0.28, 3.41]]}, {"site": "O1", "mean": -1.65, "tensor": [[-2.26, -0.28, -0.29], [-0.2, -1.33, 0.13], [-0.32, 0.14, -1.37]]}, {"site": "O2", "mean": -1.71, "tensor": [[-1.43, -0.14, 0.4], [-0.13, -2.06, 0.37], [0.38, 0.42, -1.65]]}, {"site": "O3", "mean": -1.58, "tensor": [[-1.32, -0.04, 0.07], [0, -1.1, -0.15], [0.15, -0.09, -2.32]]}, {"site": "O4", "mean": -1.71, "tensor": [[-2.44, -0.87, -0.36], [-0.65, -1.23, -0.02], [-0.42, -0.21, -1.47]]}, {"site": "O5", "mean": -1.63, "tensor": [[-1.19, -0.18, -0.07], [-0.3, -2.41, -0.49], [-0.1, -0.31, -1.31]]}, {"site": "O6", "mean": -1.54, "tensor": [[-1.62, -0.35, 0.29], [-0.36, -1.69, 0.41], [0.28, 0.28, -1.31]]}, {"site": "O7", "mean": -1.78, "tensor": [[-2.41, 1.0, 0.65], [0.9, -1.67, -0.31], [0.65, -0.31, -1.27]]}]}, "structure": {"cell": {"a": 6.523, "b": 6.484, "c": 6.687, "alpha": 83.99, "beta": 66.47, "gamma": 87.5}, "sites": [["Na", "2i", 0.1885, 0.3411, 0.261], ["Zn", "2i", 0.2177, 0.8527, 0.8768], ["H", "2i", 0.0773, 0.7145, 0.2973], ["P", "2i", 0.2384, 0.3588, 0.7804], ["P", "2i", 0.3353, 0.8785, 0.3647], ["O", "2i", 0.1171, 0.4098, 0.6291], ["O", "2i", 0.1352, 0.1698, 0.9459], ["O", "2i", 0.1626, 0.8825, 0.5948], ["O", "2i", 0.2292, 0.7944, 0.2162], ["O", "2i", 0.2648, 0.5372, 0.8968], ["O", "2i", 0.452, 0.0794, 0.2522], ["O", "2i", 0.4851, 0.2906, 0.6223]], "relaxed_in": "r²SCAN", "starting_structure": "a calculated one from the Materials Project"}, "ground_state": {"method": "r²SCAN", "program": "dft", "energy_above_hull_meV_per_atom": 0, "magnetic_order": "none"}, "run_times": {"this_property": ["HSE06 single point (24 atoms, 12 k-points): 8 s on 16 vCPUs (AMD EPYC).", "HSE06 DFPT permittivity and Born charges with their ground state (24 atoms, 12 k-points, further k-points of its own for the field's response): 2.1 min on 16 vCPUs (Intel Xeon).", "Together these used 36 vCPU-minutes."]}}